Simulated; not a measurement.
{"material": "amorphous SiO₂/largely crystalline HfO₂ with an oxide layer of 50% Ce and 50% Sn", "family": "dipole layers between amorphous silica and largely crystalline hafnia", "design": {"dopant": "Sn", "codopant": "Ce", "share": 50}, "added_cations_1e14_per_cm2": {"Ce": 3.63, "Sn": 3.63}, "method": "Learned potentials made this structure. NEP89 quenched the two films, and PET-MAD relaxed them, and then, with every mass set to 25 u, melted the middle of the stack at 5000 K, held it at 3200 K for 4.5 ps, cooled it to 1400 K in 9 ps and then to 100 K, and relaxed it. r²SCAN at 500 eV (PAW, Γ point, dipole correction) then relaxed it for up to 12 steps, towards 0.12 eV/Å. Atoms tagged 0 stayed where the potentials put them, and those tagged 2 moved as one body. The undoped stacks' and crystalline oxides' values were calculated beforehand in the DFT code, with the same PAW files. A threshold shift is the vacuum step of a blank, which is the same stack with a layer of HfO₂, less this stack's.", "check_against_measurements": "This method missed its check: for six elements, differences between mean shifts were 0.32 V off, where 0.25 was allowed and predicting no change gives 0.44. That supports a large change's direction, and not its size. The other quantities are unchecked. No measured shift was compared for Ce. No measured shift was compared for Sn.", "limits": "There is no silicon channel, gate metal or fixed charge, and the layer was put at the interface by hand. The potentials have no explicit long-range electrostatics. PET-MAD's energies favour large dipoles more than r²SCAN's do, so it probably exaggerates differences between layers. The slab's free faces can set its gap. The melt's height is fixed by an assumed volume for each oxide, which the added thickness mostly repeats.", "note": "This is one small glass. Its step scatters from glass to glass by 0.6 to 1.2 V, depending on the layer, so only the mean of many is a prediction. A state's shares are as the DFT code divides it among the atoms, and another division would give other shares.", "zero_of_the_shifts": "The blank only adds HfO₂ to HfO₂, which should shift nothing, yet its vacuum step lies 0.26 ± 0.05 V from that of the stack with no layer, for an unknown cause. So the zero of these shifts is unsure by about that much, and those from the blank were mostly more negative than the measured ones.", "threshold_shift_of_all_cells_V": {"mean": -0.331, "standard_error": 0.055, "cells": 119, "mean_from_the_stack_with_no_layer": -0.073}, "r2SCAN": {"vacuum_step_hafnia_less_silica_eV": -1.321, "slab_gap_eV": 1.604, "highest_filled_state_shares": {"O": 0.95, "Si": 0.0, "Hf": 0.04, "Sn": 0.0, "Ce": 0.0}, "lowest_empty_state_shares": {"O": 0.04, "Si": 0.0, "Hf": 0.0, "Sn": 0.0, "Ce": 0.96}, "threshold_shift_V": 0.305, "largest_force_left_eV_per_angstrom": 0.402, "dopants": {"Ce": {"effective_coordination_number": 5.19, "oxygen_bond_angstrom": 2.251, "share_of_its_oxygens_on_Si": 0.3, "share_of_its_oxygens_on_Hf": 0.5}, "Sn": {"effective_coordination_number": 5.32, "oxygen_bond_angstrom": 2.032, "share_of_its_oxygens_on_Si": 0.2, "share_of_its_oxygens_on_Hf": 0.65}}, "Si_O_Si_bridges": 44, "oxygens_on_one_Si": 8, "O_O_bonds": 0}, "structure_from_the_learned_potentials": {"cell_angstrom": [10.5, 10.5, 30.0], "elements": "O Si O O O Si Si Si Si O O Si O O O O Si O O O O O O Si O Si O O O O O Si O O O O Si O O Si O O Si O Si Si O O O Si Si Si Si O Si Si O Si O O O Si Si O O O O O O O O O O Hf O O O Hf Hf Hf O O O Hf O O O O Hf Hf Hf Hf O Hf Hf O O O O O Hf Hf O O O Hf Hf Hf O O O O O O O Hf O O O O O O O Hf O O Hf Hf Hf O O Hf O O O O Hf O O O O O O Hf O O O Sn O O O O Sn O O Ce Ce O Sn O Ce Ce O O O O O Sn", "tags": "100111011111110000011000110101110111101010111000010100011101000001110001222211122121211111112122112221212221222211121112211212122111221122112212111111111111111111111111", "positions_angstrom": [[4.442, 9.78, 12.242], [4.524, 10.298, 6.102], [1.972, 4.996, 6.648], [3.286, 0.07, 10.051], [2.574, 5.376, 11.117], [4.299, 3.03, 12.322], [3.104, 3.962, 7.219], [1.741, 7.734, 15.977], [5.758, 9.256, 11.461], [10.078, 6.701, 10.938], [10.467, 6.91, 18.694], [0.626, 9.318, 11.927], [3.402, 1.719, 12.187], [7.437, 3.588, 11.026], [4.598, 0.019, 7.74], [3.506, 0.895, 5.439], [0.924, 6.164, 7.114], [7.426, 4.479, 6.496], [9.435, 8.549, 8.812], [5.276, 0.64, 17.216], [5.762, 2.558, 12.835], [1.912, 10.171, 7.044], [0.801, 6.593, 8.683], [9.848, 1.529, 6.447], [1.094, 5.554, 13.04], [10.486, 6.623, 12.537], [3.828, 8.836, 5.878], [8.353, 1.715, 12.378], [4.62, 3.964, 6.552], [1.711, 8.713, 17.278], [4.78, 6.222, 10.32], [0.028, 7.63, 9.674], [3.237, 8.404, 8.397], [3.431, 4.078, 13.279], [7.282, 6.052, 10.279], [3.381, 6.969, 18.96], [3.236, 0.218, 11.675], [7.57, 10.186, 7.696], [6.161, 5.397, 12.606], [2.565, 8.672, 6.923], [9.682, 10.001, 12.147], [9.697, 3.078, 6.853], [7.316, 2.961, 12.52], [6.227, 7.806, 11.963], [6.062, 6.345, 11.304], [2.15, 1.126, 6.322], [9.974, 0.565, 7.76], [9.91, 5.659, 6.73], [6.497, 2.114, 7.083], [3.792, 4.952, 10.153], [7.138, 0.727, 6.512], [8.448, 0.337, 11.556], [8.919, 4.444, 7.201], [8.658, 4.427, 8.82], [4.135, 9.626, 9.025], [7.351, 4.54, 9.727], [5.426, 9.136, 9.87], [2.692, 5.509, 12.743], [6.092, 4.233, 8.698], [1.812, 10.319, 12.286], [2.488, 2.455, 7.218], [8.942, 10.105, 8.578], [6.124, 3.7, 7.154], [1.508, 7.546, 6.44], [8.492, 1.073, 5.667], [9.113, 6.35, 13.315], [8.694, 0.409, 9.961], [0.893, 8.817, 10.391], [3.309, 4.565, 8.684], [6.03, 0.002, 5.566], [0.724, 1.404, 5.59], [4.481, 3.659, 10.849], [3.451, 2.801, 22.743], [5.202, 3.918, 23.024], [10.455, 5.328, 22.542], [5.195, 5.289, 24.493], [1.889, 4.154, 20.759], [7.009, 0.254, 20.383], [6.816, 5.455, 20.434], [6.954, 1.335, 24.134], [6.952, 0.078, 22.552], [7.265, 1.494, 18.675], [1.7, 0.038, 24.506], [5.379, 2.355, 18.417], [6.949, 8.052, 22.735], [5.198, 9.457, 20.881], [1.73, 1.427, 20.749], [10.246, 4.299, 18.98], [6.733, 9.52, 16.531], [3.504, 0.422, 20.491], [1.652, 8.149, 19.28], [3.51, 5.559, 20.443], [3.44, 5.329, 22.542], [8.751, 2.838, 19.181], [8.705, 3.916, 23.027], [8.698, 5.291, 24.494], [0.018, 1.7, 18.898], [7.987, 5.498, 16.226], [8.707, 0.039, 24.504], [5.202, 0.039, 24.507], [5.199, 9.169, 23.034], [10.302, 5.664, 20.424], [3.448, 0.077, 22.55], [8.528, 6.705, 20.34], [10.454, 2.802, 22.745], [3.445, 6.58, 24.128], [1.702, 3.919, 23.031], [10.451, 0.313, 20.471], [10.453, 0.079, 22.546], [10.448, 8.053, 22.738], [5.205, 2.482, 24.553], [1.694, 7.732, 24.557], [8.638, 4.178, 20.911], [8.722, 1.446, 20.713], [4.516, 4.278, 18.092], [3.453, 1.332, 24.134], [6.464, 6.629, 18.583], [5.197, 6.773, 20.741], [5.118, 4.25, 20.886], [1.704, 2.481, 24.561], [5.2, 7.729, 24.556], [9.057, 3.09, 16.974], [5.283, 1.45, 20.315], [6.947, 6.582, 24.123], [1.895, 4.14, 17.757], [6.944, 5.328, 22.538], [5.07, 8.143, 19.188], [8.7, 9.17, 23.03], [10.454, 1.33, 24.134], [6.839, 9.332, 18.853], [10.41, 9.43, 19.025], [8.784, 8.246, 18.928], [6.956, 2.803, 22.74], [8.695, 7.732, 24.554], [2.739, 8.775, 15.076], [1.691, 9.412, 20.914], [1.698, 9.17, 23.031], [3.447, 8.052, 22.743], [5.313, 5.697, 15.541], [7.549, 0.54, 15.514], [1.698, 5.29, 24.504], [8.703, 2.482, 24.56], [8.636, 9.405, 20.827], [10.448, 6.584, 24.127], [7.814, 3.612, 13.965], [8.308, 8.464, 17.007], [7.029, 4.06, 18.887], [6.243, 5.115, 17.258], [3.407, 9.562, 19.013], [0.64, 8.058, 12.918], [2.805, 6.466, 16.1], [4.866, 8.544, 17.0], [1.615, 2.856, 19.246], [6.991, 10.204, 11.774], [0.318, 7.051, 15.74], [10.367, 5.122, 16.74], [3.278, 10.483, 16.849], [1.092, 4.245, 15.368], [7.747, 2.456, 15.662], [6.209, 8.268, 14.856], [3.086, 3.986, 15.983], [7.314, 6.235, 14.287], [1.603, 6.649, 20.696], [6.086, 3.161, 16.488], [3.584, 6.701, 13.34], [2.98, 1.844, 15.925], [3.307, 1.752, 18.731], [4.338, 7.46, 15.122]]}, "structure_after_r2SCAN": {"cell_angstrom": [10.5, 10.5, 30.0], "elements": "O Si O O O Si Si Si Si O O Si O O O O Si O O O O O O Si O Si O O O O O Si O O O O Si O O Si O O Si O Si Si O O O Si Si Si Si O Si Si O Si O O O Si Si O O O O O O O O O O Hf O O O Hf Hf Hf O O O Hf O O O O Hf Hf Hf Hf O Hf Hf O O O O O Hf Hf O O O Hf Hf Hf O O O O O O O Hf O O O O O O O Hf O O Hf Hf Hf O O Hf O O O O Hf O O O O O O Hf O O O Sn O O O O Sn O O Ce Ce O Sn O Ce Ce O O O O O Sn", "tags": "100111011111110000011000110101110111101010111000010100011101000001110001222211122121211111112122112221212221222211121112211212122111221122112212111111111111111111111111", "positions_angstrom": [[4.722, 10.022, 12.235], [4.524, 10.298, 6.102], [1.972, 4.996, 6.648], [3.271, -0.005, 10.102], [2.25, 5.217, 11.007], [3.98, 2.923, 12.324], [3.104, 3.962, 7.219], [0.938, 7.205, 15.782], [5.847, 9.149, 11.438], [9.838, 6.629, 10.827], [9.494, 6.433, 18.527], [0.615, 9.206, 11.991], [3.092, 1.592, 12.252], [7.314, 3.529, 11.022], [4.598, 0.019, 7.74], [3.506, 0.895, 5.439], [0.924, 6.164, 7.114], [7.426, 4.479, 6.496], [9.435, 8.549, 8.812], [4.324, 0.236, 16.977], [5.472, 2.496, 12.805], [1.912, 10.171, 7.044], [0.801, 6.593, 8.683], [9.848, 1.529, 6.447], [0.654, 5.443, 12.924], [10.027, 6.534, 12.458], [3.828, 8.836, 5.878], [7.964, 1.524, 12.342], [4.62, 3.964, 6.552], [0.808, 8.142, 17.103], [4.595, 6.092, 10.457], [-0.036, 7.579, 9.666], [3.237, 8.404, 8.397], [3.004, 3.951, 13.214], [7.131, 5.994, 10.364], [2.402, 6.511, 18.797], [3.272, 0.079, 11.728], [7.57, 10.186, 7.696], [5.971, 5.275, 12.71], [2.565, 8.672, 6.923], [9.936, 10.303, 12.12], [9.697, 3.078, 6.853], [7.052, 2.868, 12.484], [5.93, 7.674, 12.068], [5.899, 6.211, 11.402], [2.15, 1.126, 6.322], [9.974, 0.565, 7.76], [9.91, 5.659, 6.73], [6.497, 2.114, 7.083], [3.596, 4.868, 10.196], [7.138, 0.727, 6.512], [8.512, 0.254, 11.531], [8.919, 4.444, 7.201], [8.658, 4.427, 8.82], [4.135, 9.626, 9.025], [7.328, 4.523, 9.735], [5.425, 9.079, 9.862], [2.246, 5.358, 12.621], [6.092, 4.233, 8.698], [2.05, 9.789, 12.427], [2.488, 2.455, 7.218], [8.942, 10.105, 8.578], [6.124, 3.7, 7.154], [1.508, 7.546, 6.44], [8.492, 1.073, 5.667], [8.599, 6.26, 13.133], [8.714, 0.431, 9.945], [0.857, 8.674, 10.47], [3.309, 4.565, 8.684], [6.03, 0.002, 5.566], [0.724, 1.404, 5.59], [4.206, 3.522, 10.854], [2.447, 2.35, 22.562], [4.198, 3.467, 22.843], [9.451, 4.877, 22.361], [4.191, 4.838, 24.312], [0.917, 3.699, 20.596], [6.048, -0.21, 20.203], [5.808, 4.984, 20.242], [5.95, 0.884, 23.953], [5.948, -0.373, 22.371], [6.346, 0.988, 18.456], [0.696, -0.412, 24.325], [4.468, 1.892, 18.169], [5.945, 7.601, 22.554], [4.218, 9.016, 20.689], [0.775, 0.973, 20.567], [9.319, 3.81, 18.872], [5.852, 9.25, 16.434], [2.56, -0.012, 20.298], [0.668, 7.686, 19.105], [2.498, 5.148, 20.319], [2.436, 4.878, 22.362], [7.793, 2.364, 19.024], [7.701, 3.466, 22.846], [7.694, 4.84, 24.313], [-0.93, 1.234, 18.744], [7.289, 5.145, 16.236], [7.703, -0.412, 24.323], [4.198, -0.411, 24.326], [4.195, 8.719, 22.853], [9.301, 5.212, 20.264], [2.444, -0.374, 22.369], [7.521, 6.244, 20.13], [9.45, 2.351, 22.564], [2.441, 6.129, 23.947], [0.698, 3.468, 22.85], [9.489, -0.164, 20.288], [9.449, -0.372, 22.365], [9.444, 7.602, 22.557], [4.201, 2.031, 24.373], [0.69, 7.281, 24.376], [7.63, 3.731, 20.729], [7.747, 0.982, 20.544], [3.628, 3.755, 17.631], [2.449, 0.881, 23.953], [5.448, 6.119, 18.406], [4.218, 6.335, 20.578], [4.092, 3.804, 20.66], [0.7, 2.03, 24.38], [4.196, 7.278, 24.375], [8.225, 2.641, 16.878], [4.349, 1.002, 20.078], [5.943, 6.131, 23.942], [0.972, 3.715, 17.606], [5.94, 4.877, 22.357], [4.097, 7.68, 19.003], [7.696, 8.719, 22.849], [9.45, 0.88, 23.953], [5.895, 8.862, 18.669], [9.435, 8.969, 18.81], [7.822, 7.766, 18.733], [5.952, 2.352, 22.559], [7.691, 7.281, 24.374], [1.915, 8.327, 14.973], [0.687, 8.96, 20.73], [0.694, 8.719, 22.85], [2.443, 7.602, 22.563], [4.811, 5.521, 15.332], [6.816, 0.157, 15.398], [0.694, 4.839, 24.324], [7.699, 2.031, 24.38], [7.671, 8.934, 20.633], [9.444, 6.133, 23.947], [7.543, 3.365, 13.978], [7.357, 7.985, 16.768], [6.052, 3.566, 18.692], [5.425, 4.649, 17.002], [2.428, 9.12, 18.83], [0.123, 7.982, 12.913], [2.056, 5.975, 15.823], [3.976, 8.13, 16.855], [0.668, 2.404, 19.076], [7.342, 9.661, 11.666], [-0.489, 6.52, 15.54], [9.501, 4.591, 16.63], [2.283, 10.017, 16.645], [0.251, 3.735, 15.166], [7.043, 2.069, 15.427], [5.413, 8.134, 14.754], [2.181, 3.497, 15.77], [6.926, 6.365, 14.421], [0.603, 6.208, 20.539], [5.352, 2.732, 16.194], [3.127, 6.58, 13.154], [1.994, 1.328, 15.731], [2.368, 1.332, 18.543], [3.633, 7.117, 15.021]]}, "run_times": ["melt and quench of 2 cells with the learned potential PET-MAD, 64 runs (168 atoms): 2,200 to 5,643 s each on 4 vCPUs (AMD EPYC, Intel Xeon).", "r²SCAN relaxation, 127 runs (168 atoms): 482 to 7,716 s each on 16 vCPUs (AMD EPYC, Intel Xeon).", "HSE06 single point, 4 runs (168 atoms): 494 to 1,278 s each on 16 vCPUs (AMD EPYC, Intel Xeon)."]}